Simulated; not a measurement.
{"formula": "Zn3In2Se6", "space_group": "R3", "property": "band gap", "method": {"name": "HSE06, without phonons or spin–orbit coupling, but for the values that name the coupling", "program": "dft", "known_error": "In our tests on 150 semiconductors to which it gave 1 to 4 eV, HSE06 missed the measured gap by 0.3 eV on average, and was up to about 1 eV too narrow in ionic ones."}, "notes": ["In our tests on 16 gaps under 4 eV, HSE06 with the coupling was 0.2 eV narrower than measured on average, and it can be 1 eV narrower in an ionic crystal."], "structure": {"cell": {"a": 6.956, "c": 19.848}, "sites": [["Zn", "9b", 0.0016, 0.3139, 0], ["In", "3a", 0, 0, 0.1632], ["In", "3a", 0, 0, 0.4964], ["Se", "3a", 0, 0, 0.2957], ["Se", "3a", 0, 0, 0.6279], ["Se", "3a", 0, 0, 0.9503], ["Se", "9b", 0.0363, 0.3699, 0.456]], "relaxed_in": "r²SCAN+rVV10", "starting_structure": "a calculated one, made by putting other elements into a structure from the Materials Project or the Crystallography Open Database and relaxing it with the learned potential PET-OMat"}, "values": {"band_gap_eV": 1.89, "gap_type": "direct", "valence_top_at": "Γ", "conduction_bottom_at": "Γ", "least_direct_gap_eV": 1.89, "band_gap_with_spin_orbit_eV": 1.8}, "ground_state": {"method": "r²SCAN+rVV10", "program": "dft", "energy_above_hull_meV_per_atom": 19, "band_gap_eV": 1.39, "magnetic_order": "none"}, "notes_on_the_results": {"notes": ["The gap with spin–orbit coupling is HSE06's, less the 0.09 eV that the coupling takes from the gap in r²SCAN on this structure."]}, "run_times": {"this_property": ["HSE06 single point (11 atoms, 4×4×4 k-mesh): 29 s on 16 vCPUs (AMD EPYC).", "r²SCAN single point, 2 runs (11 atoms): 11 s (50 k-points) and 24 s (162 k-points) on 4 vCPUs (AMD EPYC).", "r²SCAN single point with band energies, 3 runs (11 atoms, 50 k-points): from 11 s (bands at 3 k-points) to 23 s (bands at 40 k-points) on 4 vCPUs (AMD EPYC), summing to 49 s.", "r²SCAN+SOC single point with band energies (11 atoms, 50 k-points, with a search for the band edges over many further k-points): 37 s on 16 vCPUs (AMD EPYC).", "Together these used 23 vCPU-minutes.", "Of these, the runs added for a study of the band edges with spin–orbit coupling (methods run: r²SCAN, r²SCAN+SOC) used 15 vCPU-minutes.", "A calculation may also rest on runs that weren't added for it."]}}